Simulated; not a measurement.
{"material": "P6₃/mmc VP(10-10) on P-3m1 Ta₂C(10-10)", "family": "joints between two conductors", "design": {"substrate": "Ta2C", "film": "VP", "fit": 1}, "method": "One abrupt interface between two stoichiometric slabs in vacuum, at 0 K, with the film strained to the substrate. Indices are on the axes of each space group's standard setting. Each crystal was relaxed beforehand in r²SCAN+rVV10 in VASP. The learned potential PET-MAD ranked its faces and endings, and with D3 chose the arrangement, and but for magnetic metals and some other magnets set the film's thinning and inner displacements and each slab's far face, which DFT holds as they are. r²SCAN+rVV10 in our DFT code (PAW, 480 eV, dipole correction) relaxed up to 6 Å on each side of the interface, and the same atoms of each slab alone, for up to three pairs of endings. The values are those of the pair with the highest work of separation less the cost of its two cuts, which is the potential's less what the bare slabs gain in DFT.", "check_against_measurements": {"summary": "The works were compared with published values for 30 pairs. The 6 pairs of solid elements, whose values rest on estimated surface energies, were 0.27 J/m² off (root mean square), but the 24 of a metal on a carbide, nitride or boride, mostly measured as liquid drops and then raised by 28% (the median by which the solid metals' calculated surface energies exceed their liquids' measured surface tensions), were 1.3 J/m² too high on average, and their differences hardly beat predicting none (1.15 against 1.26 J/m²). The work functions of 41 faces, nearly all of elements, were 0.31 eV off, and 0.11 eV too low on average. Works between other compounds, and the distance, are unchecked. About a fifth of the library was added after this comparison: most of its magnets, ordered alloys and semimetals, every crystal of over 24 atoms, and those with Pr, Nd or a noble gas.", "properties": {"work of separation": {"bar": "missed, with an error in a change of 1.18 J/m², against a bar of 0.45 and 1.44 for predicting no change", "least_change_taken_as_resolved": "1.45 J/m²"}, "contact potential": {"bar": "missed, with an error in a change of 0.41 eV, against a bar of 0.30 and 0.82 for predicting no change", "least_change_taken_as_resolved": "0.45 eV"}}}, "warnings": ["Nothing tests how far the two crystals would react in time, or whether this interface could be grown. Other faces, endings or oxygen contents can give very different values."], "substrate": {"formula": "Ta2C", "space_group": "P-3m1", "lattice_lengths_A": [3.103, 3.103, 4.935], "face": "(10-10)", "cells_in_the_ending": 1, "outer_planes_before_relaxing": "Ta, Ta at 0.9 Å, C at 1.8 Å, Ta at 2.7 Å", "on_the_relaxed_bare_face": "each element's outermost atom lies at a depth of 0.0 Å for Ta and 1.7 Å for C", "bare_work_function_eV": 4.33}, "film": {"formula": "VP", "space_group": "P6_3/mmc", "lattice_lengths_A": [3.137, 3.137, 6.195], "face": "(10-10)", "cells_in_the_ending": 1, "outer_planes_before_relaxing": "P, V₂ at 0.9 Å, P at 1.8 Å, P at 2.7 Å", "on_the_relaxed_bare_face": "each element's outermost atom lies at a depth of 0.0 Å for P and 1.0 Å for V", "note": "The lattice lengths are the unstrained crystal's, and the bare levels the strained film's.", "bare_work_function_eV": 4.88}, "fit": "3 cells of VP(10-10) on 4 of Ta₂C(10-10), with [0001] along [1-210], in 61.2 Å² and 120 atoms; the film is strained by +4.9% and +0.2% in the plane and −1.3% along its normal", "values": {"work_of_separation_J_per_m2": 4.31, "shortest_distance_across_A": 2.27, "contact_potential_eV": 0.54}, "standard_errors": {}, "definitions": {"work_of_separation_J_per_m2": "The energy to part the interface into two relaxed slabs, with the film still strained.", "shortest_distance_across_A": "The shortest distance between an atom of the substrate and one of the film.", "contact_potential_eV": "The film's work function less the substrate's, on the bare faces that join."}, "search": ["the learned potential PET-MAD, with D3's dispersion, relaxed 30 placings of 3 pairs of endings, and has a work of separation of 4.55 J/m² for this one", "Ta₂C ends, before relaxing and in one cell of its face, in Ta, Ta at 0.9 Å, C at 1.8 Å, Ta at 2.7 Å", "VP ends, before relaxing and in one cell of its face, in P, V₂ at 0.9 Å, P at 1.8 Å, P at 2.7 Å"], "other_endings": ["in the same DFT with Ta₂C ending in Ta, C at 0.9 Å, Ta at 1.8 Å, Ta at 2.7 Å, which ranks 0.61 J/m² behind: contact potential +1.11 eV and work of separation 3.36 J/m², with a bare work function of 3.77 eV for Ta₂C and P–Ta nearest across (its joined cell's furthest atom, of P, moved 1.43 Å; less sure, for a rearranged joined cell)", "in the same DFT with Ta₂C ending in C, Ta at 0.9 Å, Ta at 1.8 Å, C at 2.7 Å, which ranks 0.64 J/m² behind: contact potential −0.58 eV and work of separation 3.64 J/m², with a bare work function of 5.46 eV for Ta₂C and P–C nearest across (its joined cell's furthest atom, of P, moved 1.34 Å; less sure, for a rearranged joined cell)"], "bonding": "shortest distance across 2.27 Å (P–Ta, the film's atom first); contacts within 1.17 times their covalent radii and 0.7 Å of both atoms' shortest: P–Ta 19.6 per nm² at 2.27–2.92 Å, V–Ta 16.3 per nm² at 2.62–3.39 Å", "structure": {"cell_A": [[6.205, 0.0, 0.0], [0.0, 9.87, 0.0], [0.0, 0.0, 40.32]], "symbols": "C Ta Ta C Ta Ta C Ta Ta C Ta Ta C Ta Ta C Ta Ta C Ta Ta C Ta Ta C Ta Ta C Ta Ta C Ta Ta C Ta Ta C Ta Ta C Ta Ta C Ta Ta C Ta Ta C Ta Ta C Ta Ta C Ta Ta C Ta Ta P V V P P V V P P V V P P V V P P V V P P V V P P V V P P V V P P V V P P V V P P V V P P V V P P V V P P V V P P V V P", "substrate_atoms": 60, "positions_from_the_learned_potential_A": [[1.55, 9.74, 7.18], [3.1, 3.73, 7.89], [1.55, 1.2, 8.74], [6.2, 9.85, 9.67], [1.55, 3.67, 10.62], [6.2, 1.25, 11.47], [1.55, 0.0, 12.37], [3.1, 3.68, 13.27], [1.55, 1.25, 14.16], [0.0, 9.87, 15.07], [1.54, 3.68, 15.98], [0.03, 1.28, 16.85], [1.6, 0.1, 17.79], [3.07, 3.72, 18.57], [1.68, 1.5, 19.58], [1.55, 4.8, 7.18], [3.1, 8.66, 7.89], [1.55, 6.13, 8.74], [6.2, 4.92, 9.67], [1.55, 8.6, 10.62], [6.2, 6.19, 11.47], [1.55, 4.94, 12.37], [3.1, 8.62, 13.27], [1.55, 6.19, 14.16], [6.2, 4.93, 15.06], [1.57, 8.64, 15.97], [0.02, 6.2, 16.85], [1.52, 4.95, 17.77], [3.09, 8.74, 18.76], [1.69, 6.04, 19.65], [4.65, 9.74, 7.18], [6.2, 3.73, 7.89], [4.65, 1.2, 8.74], [3.1, 9.85, 9.67], [4.65, 3.67, 10.62], [3.1, 1.25, 11.47], [4.65, 0.0, 12.37], [6.21, 3.68, 13.27], [4.65, 1.25, 14.16], [3.11, 9.86, 15.06], [4.65, 3.69, 15.95], [3.11, 1.28, 16.81], [4.67, 9.84, 17.66], [6.13, 3.8, 18.83], [4.62, 1.24, 19.33], [4.65, 4.8, 7.18], [6.2, 8.66, 7.89], [4.65, 6.13, 8.74], [3.1, 4.92, 9.67], [4.65, 8.6, 10.62], [3.1, 6.19, 11.47], [4.65, 4.94, 12.37], [6.21, 8.62, 13.27], [4.65, 6.19, 14.16], [3.1, 4.93, 15.06], [4.66, 8.59, 15.97], [3.05, 6.22, 16.82], [4.63, 4.94, 17.7], [0.12, 8.68, 18.59], [4.58, 6.47, 19.22], [2.15, 2.16, 33.14], [0.71, 0.52, 32.13], [3.59, 0.52, 32.14], [5.26, 2.16, 31.52], [2.15, 0.52, 30.37], [0.57, 2.16, 29.58], [3.73, 2.16, 29.58], [5.25, 3.81, 28.72], [2.15, 2.17, 27.78], [0.6, 0.52, 26.91], [3.7, 0.52, 26.92], [5.25, 2.16, 26.05], [2.14, 0.53, 25.11], [0.62, 2.17, 24.24], [3.7, 2.16, 24.23], [5.23, 3.82, 23.38], [2.17, 2.07, 22.32], [0.5, 0.26, 21.62], [3.64, 0.42, 21.69], [5.77, 2.31, 20.98], [2.15, 5.45, 33.14], [0.71, 3.81, 32.13], [3.59, 3.81, 32.14], [5.26, 5.45, 31.52], [2.15, 3.81, 30.37], [0.57, 5.45, 29.58], [3.73, 5.45, 29.58], [5.25, 7.1, 28.72], [2.15, 5.46, 27.78], [0.6, 3.81, 26.91], [3.7, 3.81, 26.92], [5.25, 5.45, 26.05], [2.16, 3.8, 25.09], [0.63, 5.45, 24.24], [3.7, 5.46, 24.26], [5.24, 7.11, 23.44], [2.24, 5.57, 22.36], [0.8, 3.91, 21.84], [3.81, 3.79, 21.34], [5.63, 5.33, 20.89], [2.15, 8.74, 33.14], [0.71, 7.1, 32.13], [3.59, 7.1, 32.14], [5.26, 8.74, 31.52], [2.15, 7.1, 30.37], [0.57, 8.74, 29.58], [3.73, 8.74, 29.58], [5.25, 0.52, 28.72], [2.15, 8.75, 27.78], [0.6, 7.1, 26.91], [3.7, 7.1, 26.92], [5.25, 8.74, 26.05], [2.15, 7.09, 25.12], [0.59, 8.75, 24.3], [3.68, 8.75, 24.3], [5.24, 0.5, 23.41], [2.13, 8.72, 22.5], [0.49, 7.27, 21.66], [3.68, 7.18, 21.71], [5.0, 8.73, 20.63]], "relaxed_positions_A": [[1.55, 9.74, 7.18], [3.1, 3.73, 7.89], [1.55, 1.2, 8.74], [6.2, 9.85, 9.67], [1.55, 3.67, 10.62], [6.2, 1.25, 11.47], [1.55, 0.0, 12.37], [3.1, 3.68, 13.27], [1.55, 1.25, 14.16], [0.0, 9.87, 15.06], [1.53, 3.68, 15.99], [0.01, 1.26, 16.86], [1.59, 0.07, 17.8], [3.08, 3.69, 18.58], [1.67, 1.46, 19.58], [1.55, 4.8, 7.18], [3.1, 8.66, 7.89], [1.55, 6.13, 8.74], [6.2, 4.92, 9.67], [1.55, 8.6, 10.62], [6.2, 6.19, 11.47], [1.55, 4.94, 12.37], [3.1, 8.62, 13.27], [1.55, 6.19, 14.16], [6.2, 4.93, 15.06], [1.57, 8.64, 15.97], [0.03, 6.18, 16.86], [1.52, 4.94, 17.79], [3.1, 8.69, 18.75], [1.74, 6.01, 19.71], [4.65, 9.74, 7.18], [6.2, 3.73, 7.89], [4.65, 1.2, 8.74], [3.1, 9.85, 9.67], [4.65, 3.67, 10.62], [3.1, 1.25, 11.47], [4.65, 0.0, 12.37], [6.21, 3.68, 13.27], [4.65, 1.25, 14.16], [3.11, 9.87, 15.06], [4.65, 3.69, 15.96], [3.11, 1.26, 16.83], [4.68, 9.8, 17.67], [6.13, 3.78, 18.81], [4.62, 1.19, 19.35], [4.65, 4.8, 7.18], [6.2, 8.66, 7.89], [4.65, 6.13, 8.74], [3.1, 4.92, 9.67], [4.65, 8.6, 10.62], [3.1, 6.19, 11.47], [4.65, 4.94, 12.37], [6.21, 8.62, 13.27], [4.65, 6.19, 14.16], [3.1, 4.93, 15.06], [4.66, 8.59, 15.96], [3.06, 6.2, 16.84], [4.64, 4.93, 17.71], [0.13, 8.62, 18.59], [4.61, 6.44, 19.27], [2.19, 2.16, 33.19], [0.75, 0.51, 32.18], [3.63, 0.51, 32.18], [5.29, 2.16, 31.56], [2.19, 0.51, 30.42], [0.61, 2.16, 29.63], [3.77, 2.16, 29.63], [5.29, 3.8, 28.77], [2.19, 2.16, 27.83], [0.64, 0.51, 26.96], [3.74, 0.51, 26.96], [5.29, 2.16, 26.1], [2.18, 0.52, 25.17], [0.66, 2.16, 24.28], [3.75, 2.15, 24.28], [5.29, 3.81, 23.43], [2.26, 2.07, 22.38], [0.54, 0.32, 21.66], [3.66, 0.41, 21.7], [5.75, 2.3, 20.99], [2.19, 5.45, 33.19], [0.75, 3.8, 32.18], [3.63, 3.8, 32.18], [5.29, 5.45, 31.56], [2.19, 3.8, 30.42], [0.61, 5.45, 29.63], [3.77, 5.45, 29.63], [5.29, 7.09, 28.77], [2.19, 5.45, 27.83], [0.64, 3.8, 26.96], [3.74, 3.8, 26.96], [5.29, 5.45, 26.1], [2.21, 3.8, 25.13], [0.66, 5.44, 24.27], [3.75, 5.45, 24.29], [5.27, 7.1, 23.46], [2.27, 5.54, 22.38], [0.86, 3.82, 21.86], [3.84, 3.81, 21.35], [5.73, 5.32, 20.93], [2.19, 8.74, 33.19], [0.75, 7.09, 32.18], [3.63, 7.09, 32.18], [5.29, 8.74, 31.56], [2.19, 7.09, 30.42], [0.61, 8.74, 29.63], [3.77, 8.74, 29.63], [5.29, 0.51, 28.77], [2.19, 8.74, 27.83], [0.64, 7.09, 26.96], [3.74, 7.09, 26.96], [5.29, 8.74, 26.1], [2.18, 7.08, 25.17], [0.63, 8.74, 24.34], [3.72, 8.74, 24.34], [5.27, 0.5, 23.46], [2.15, 8.73, 22.54], [0.53, 7.29, 21.65], [3.68, 7.17, 21.73], [5.04, 8.72, 20.65]], "largest_force_eV_per_A": 0.049}, "run_times": ["structure search with the learned potential PET-MAD and D3 (120 atoms): 230 s on 16 vCPUs (AMD EPYC).", "r²SCAN+rVV10 relaxation of a slab in our DFT code, 7 runs (60 to 120 atoms): 88 to 455 s each on 16 vCPUs (AMD EPYC, Intel Xeon).", "r²SCAN+rVV10 single point of a slab in our DFT code, 7 runs (60 to 120 atoms): 64 to 423 s each on 16 vCPUs (AMD EPYC, Intel Xeon)."]}